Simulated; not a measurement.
{"formula": "La4As2P", "space_group": "Cmcm", "property": "plasma frequency and Fermi velocity", "method": {"name": "r²SCAN+rVV10", "program": "The DFT code and BoltzTraP2 26.3.1", "known_error": "In our tests on 28 metals, its plasma frequencies missed the measured ones by 13% in the median and were mostly too high, most of all in the magnets Fe and FeSn, at 1.7 and 2.6 times the measured."}, "notes": ["BoltzTraP2 interpolated the bands from 258 irreducible k-points. The sums over the Fermi surface are at 300 K, without spin–orbit coupling. The plasma frequency is Drude's, unscreened. All electrons are taken to have one mean free path λ, which isn't calculated. Correlations that make electrons heavier are left out.", "These are the figures of the magnetic order that is given, and can change much with that order."], "caution": "The crystal's structure or ground state is in some doubt; see the notes after the results.", "values": {"plasma_frequency_eV": 2.09, "rms_fermi_velocity_1e5_m_per_s": 3.08, "resistivity_times_mean_free_path_1e-16_ohm_m2": 37.0, "lowest_plasma_frequency_eV": 1.09, "highest_plasma_frequency_eV": 2.57, "resistivity_times_mean_free_path_along_best_axis_1e-16_ohm_m2": 25.2, "resistivity_times_mean_free_path_along_worst_axis_1e-16_ohm_m2": 114}, "structure": {"cell": {"a": 4.237, "b": 14.143, "c": 13.974}, "sites": [["La", "4a", 0, 0, 0], ["La", "4c", 0, 0.4562, 0.25], ["La", "8f", 0, 0.2774, 0.6292], ["As", "8f", 0, 0.36, 0.0623], ["P", "4c", 0, 0.1022, 0.25]], "relaxed_in": "r²SCAN+rVV10", "starting_structure": "a calculated one from the Alexandria database"}, "ground_state": {"method": "r²SCAN+rVV10", "program": "dft", "energy_above_hull_meV_per_atom": 89, "magnetic_order": "antiferromagnetic"}, "notes_on_the_results": {"notes": ["The plasma frequency is 2.57 eV along b, 2.31 along a and 1.09 along c, with a root mean square of 2.09. On their own k-mesh, these sums have 0.53 states per eV and atom at the Fermi level.", "The resistivity times λ is 25.2 × 10⁻¹⁶ Ω m² along b, 30.8 along a and 114 along c, with a harmonic mean of 37.0.", "The remaining notes are on the crystal's structure and ground state.", "Only some starts reach its moments, and DFT often gives such a metal moments that the real one lacks, so this one's may not be real."]}, "run_times": {"this_property": ["r²SCAN+rVV10 single point with band energies, 5 runs (14 atoms, 240 k-points, spin-polarised): from 85 s (bands at 50 k-points) to 3.2 min (bands at 320 k-points) on 16 vCPUs, summing to 11 min.", "BoltzTraP2, band interpolation and Boltzmann transport, 3 runs (14 atoms, 14 bands): from 3 s (50 irreducible k-points) to 4 s (258 irreducible k-points) on 4 vCPUs (AMD EPYC), summing to 11 s.", "Together these used 2.9 vCPU-hours."]}}